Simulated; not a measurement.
{"formula": "C13H15BrF4N2", "space_group": "Cc", "property": "Bader charges", "method": {"name": "r²SCAN+rVV10, with Bader's analysis of the density", "program": "our DFT code", "known_error": "In our tests on over 100 crystals, our DFT code's and VASP's mean charges of an element differed by 0.01 e in the median, and by about 0.3 e at most, in perchlorates, where our DFT code's match a calculation with all the electrons."}, "notes": ["Sites are numbered by element in the order of the structure's list, and are given only where an element's atoms differ by 0.05 e or more.", "A Bader charge is not an oxidation state: in a salt it's usually smaller, and in an alloy it also counts how the atoms share the space.", "Our own script averages the atoms' charges, and gives any maximum of the density on a bond between two like atoms of a non-metal or metalloid to those atoms.", "The remaining notes are on the crystal's structure and ground state.", "In a crystal of molecules, the gap in r²SCAN+rVV10 was typically 35 to 45% narrower than by G₀W₀ in our tests."], "structure": {"cell": {"a": 10.625, "b": 10.4, "c": 12.476, "beta": 111.87}, "sites": [["C", "4a", 0, 0.0195, 0], ["C", "4a", 0.0614, 0.2349, 0.9489], ["C", "4a", 0.16, 0.1932, 0.7967], ["C", "4a", 0.1673, 0.1805, 0.9098], ["C", "4a", 0.2405, 0.4687, 0.3072], ["C", "4a", 0.2474, 0.3917, 0.49], ["C", "4a", 0.2592, 0.1438, 0.7613], ["C", "4a", 0.281, 0.1182, 0.9866], ["C", "4a", 0.3542, 0.293, 0.4877], ["C", "4a", 0.3706, 0.0801, 0.8381], ["C", "4a", 0.3636, 0.3862, 0.3118], ["C", "4a", 0.3802, 0.0683, 0.9512], ["C", "4a", 0.3799, 0.4278, 0.9804], ["H", "4a", 0.0163, 0.3207, 0.8998], ["H", "4a", 0.0516, 0.0461, 0.0905], ["H", "4a", 0.0699, 0.021, 0.4637], ["H", "4a", 0.1051, 0.2592, 0.0404], ["H", "4a", 0.1477, 0.3467, 0.454], ["H", "4a", 0.1475, 0.4134, 0.2664], ["H", "4a", 0.2367, 0.4446, 0.7567], ["H", "4a", 0.2675, 0.4212, 0.5788], ["H", "4a", 0.3069, 0.2118, 0.4317], ["H", "4a", 0.3322, 0.294, 0.2683], ["H", "4a", 0.3835, 0.3902, 0.0633], ["H", "4a", 0.3869, 0.3478, 0.9263], ["H", "4a", 0.4175, 0.2616, 0.5744], ["H", "4a", 0.4299, 0.4384, 0.2779], ["H", "4a", 0.4487, 0.0429, 0.8103], ["N", "4a", 0.2497, 0.493, 0.9229], ["N", "4a", 0.4463, 0.3567, 0.4364], ["Br", "4a", 0.0616, 0.1572, 0.2776], ["F", "4a", 0.0548, 0.2556, 0.7191], ["F", "4a", 0.2449, 0.1588, 0.651], ["F", "4a", 0.297, 0.107, 0.0979], ["F", "4a", 0.4867, 0.0086, 0.0296]], "relaxed_in": "r²SCAN+rVV10", "starting_structure": "a measured one from the Crystallography Open Database"}, "values": {"mean_charges_e": {"C": 0.34, "H": 0.07, "N": -1.02, "Br": -0.75, "F": -0.68}, "charges_of_unlike_sites_e": {"C1": 0.19, "C2": 0.29, "C3": 0.57, "C4": 0.09, "C5": 0.33, "C6": 0.34, "C7": 0.61, "C8": 0.58, "C9": 0.2, "C10": 0.08, "C11": 0.22, "C12": 0.58, "C13": 0.34, "H1": 0.09, "H2": 0.11, "H3": 0.09, "H4": 0.1, "H5": 0.06, "H6": 0.06, "H7": 0.03, "H8": 0.03, "H9": 0.08, "H10": 0.06, "H11": 0.02, "H12": 0.05, "H13": 0.11, "H14": 0.09, "H15": 0.13}, "mean_basin_volumes_Å3": {"C": 8.1, "H": 5.9, "N": 9.4, "Br": 39.7, "F": 15.7}}, "ground_state": {"method": "r²SCAN+rVV10", "program": "our DFT code", "energy_above_hull_meV_per_atom": 299, "magnetic_order": "none"}, "notes_on_the_results": {"notes": ["The remaining notes are on the crystal's structure and ground state.", "Its volume ends 5% smaller than in the measured structure from which it began. The calculation leaves out thermal and zero-point expansion."]}, "run_times": {"this_property": ["Our DFT code, r²SCAN+rVV10 single point with Bader charges (70 atoms, 75 k-points): 67 s on 16 vCPUs (Intel Xeon)."]}}